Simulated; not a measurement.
{"formula": "YBiO2I2", "space_group": "P4mm", "property": "relaxed structure and formation energy", "method": {"name": "r²SCAN+rVV10", "program": "dft", "known_error": "On layered crystals in our tests, it missed measured formation enthalpies by 0.08 eV per atom and volumes by 1.9% on average. Its competing phases and elements may have used any of our builds. Put on one zero, their energies agreed within 0.13 meV per atom in nine of ten, but about one magnetic run in fifty ended in another state."}, "notes": ["A learned potential took the relaxation's first steps, and DFT finished it. No distortion of lower symmetry was looked for, except any that an order of spins or orbitals brings, so the crystal may be unstable against one.", "The values with spin–orbit coupling rest on a further run, with no atom moved. All the others leave it out. In our tests on four compounds of Pb, formation energies lay 0.12 eV per atom below measured enthalpies on average without the coupling, and 0.03 below with it.", "The hull is built from a list of measured and predicted phases of these elements, in the same method. Most of those were relaxed by a learned potential and then loosely by DFT, which in a few left the potential's cell as it was.", "In our tests the cohesive energies of 22 transition metals missed by 0.4 eV per atom on average, and a compound carries its elements' errors in proportion.", "Without spin–orbit coupling, which lowers free atoms of Tl, Pb, Bi and Po, the cohesive energy is too high.", "A label such as I1 counts that element's sites, in the structure's order.", "Our list of phases has no other structure of this formula, so none was compared.", "Without spin–orbit coupling, a wide gap in r²SCAN+rVV10 of an oxide of Bi is typically within about 10% of the measured edge of absorption.", "With spin–orbit coupling a gap in r²SCAN+rVV10 is usually too narrow, so it needn't be nearer the real one than the gap without."], "structure": {"cell": {"a": 3.955, "c": 9.221}, "sites": [["Y", "1a", 0, 0, 0], ["Bi", "1b", 0.5, 0.5, 0.25], ["O", "2c", 0.5, 0, 0.1173], ["I", "1a", 0, 0, 0.4543], ["I", "1b", 0.5, 0.5, 0.7989]], "relaxed_in": "r²SCAN+rVV10", "before_relaxation": {"source": "a calculated one from the Open Quantum Materials Database", "space_group": "P4mm", "cell": {"a": 3.976, "c": 9.268}, "sites": [["Y", "1a", 0, 0, 0], ["Bi", "1b", 0.5, 0.5, 0.2519], ["O", "2c", 0.5, 0, 0.1175], ["I", "1a", 0, 0, 0.4561], ["I", "1b", 0.5, 0.5, 0.7989]]}}, "values": {"formation_energy_eV_per_atom": -2.067, "energy_above_hull_meV_per_atom": 20, "cohesive_energy_eV_per_atom": 4.65, "band_gap_eV": 2.22, "gap_is_direct": false, "least_direct_gap_eV": 2.66, "density_g_per_cm3": 6.72, "volume_Å3_per_atom": 24.04, "magnetic_order": "none", "formation_energy_with_spin_orbit_eV_per_atom": -1.984, "band_gap_with_spin_orbit_eV": 1.7, "least_direct_gap_with_spin_orbit_eV": 1.91, "dimensions_of_bonding": 2, "is_polar": true, "nearest_neighbours_Å": {"Y–O": 2.25, "Bi–O": 2.33, "Y–I": 3.36, "Bi–I": 3.37}, "neighbours": {"Y": "4 O at 2.25 Å and 4 I at 3.36 Å [YO₄I₄ square antiprism; 1 more I at 4.19 Å]", "Bi": "4 O at 2.33 Å and 4 I at 3.37 Å [BiO₄I₄ square antiprism]", "O": "2 Y at 2.25 Å and 2 Bi at 2.33 Å", "I1": "4 Bi at 3.37 Å", "I2": "4 Y at 3.36 Å"}, "shortest_distances_of_other_pairs_Å": {"Y–Bi": 3.62, "Y–Y": 3.95, "Bi–Bi": 3.95}, "lowest_mixture_of_other_formulas": [{"formula": "BiI3", "space_group": "R-3", "share_of_atoms": 0.4, "formation_energy_eV_per_atom": -0.513, "structure_is_from": "the Materials Project"}, {"formula": "Y2O3", "space_group": "Ia-3", "share_of_atoms": 0.333, "formation_energy_eV_per_atom": -3.922, "structure_is_from": "the Materials Project"}, {"formula": "YBi2O4I", "space_group": "P4/mmm", "share_of_atoms": 0.267, "formation_energy_eV_per_atom": -2.153, "structure_is_from": "the Materials Project"}], "energy_above_that_mixture_meV_per_atom": 20}, "notes_on_the_results": {"notes": ["Through its 4 O and 4 I, Y shares faces with 4 Y, edges with 4 Bi, and corners with 4 Y. Through its 4 O and 4 I, Bi shares faces with 4 Bi, edges with 4 Y, and corners with 4 Bi.", "The strongest bonds, judged by their lengths, form layers, and the shortest contact between those is I–I at 4.23 Å.", "The formation energy is relative to hcp Y (ferromagnetic in r²SCAN+rVV10, unlike the real metal; the moments lower that metal by about 40 meV per Y atom), rhombohedral Bi, O₂ molecules and solid I₂.", "No moments survive from a start with parallel spins.", "The band gap is indirect, from R to Z. The least direct gap lies at Z."]}, "run_times": {"relaxation_and_ground_state": ["The learned potential PET-MAD, first guess at the structure, which DFT may not use (6 atoms): 7 s on 4 vCPUs (AMD EPYC).", "r²SCAN+rVV10 single point, 2 runs (6 atoms): 8 s (75 k-points) and 17 s (64 k-points, spin-polarised) on 4 vCPUs (Intel Xeon).", "r²SCAN+rVV10 relaxation, 2 runs (6 atoms): 18 s (64 k-points, 7 steps) and 24 s (256 k-points, 4 steps) on 4 vCPUs (Intel Xeon).", "r²SCAN+rVV10 single point with band energies, 2 runs (6 atoms, 64 k-points): 10 s (bands at 21 k-points) and 14 s (bands at 63 k-points) on 4 vCPUs (Intel Xeon).", "r²SCAN+rVV10+SOC single point with band energies (6 atoms, 75 k-points, bands at 12 k-points): 20 s on 4 vCPUs (Intel Xeon).", "r²SCAN+rVV10+SOC single point with band energies (6 atoms, 75 k-points, with a search for the band edges over many further k-points): 7 s on 16 vCPUs (Intel Xeon).", "Together these used 9.7 vCPU-minutes."]}}